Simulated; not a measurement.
{"formula": "LaBr3", "space_group": "P6_3/m", "property": "the gap's shift by zero-point motion and by warming, and its slope", "method": {"name": "the gap with temperature, starting from the crystal as relaxed in r²SCAN+rVV10", "program": "VASP 6.6.1; our DFT code; the learned potential PET-MAD; the learned potential PET-OMat", "settings": {"functional": "r2SCAN"}, "run_in": "r²SCAN", "in_general": "Second-order perturbation theory (Allen, Heine and Cardona, non-adiabatic) shifts the ground state's band edges by PBEsol's or r²SCAN's harmonic phonons, corrected for long polar waves. Thermal expansion comes from a learned potential, which relaxes the crystal itself, and its effect from the ground state's method. Anharmonicity, spin–orbit coupling and excitons are omitted. PBE's zero-point shifts mostly lie within 25% of measured ones (Miglio and others, 2020), and slopes are usually too gentle. A run that names no functional takes r²SCAN where the tool allows that for the crystal, and otherwise PBEsol. In our tests on 15 crystals, r²SCAN's zero-point shifts were 40% over measured ones at the median. PBEsol's shifts are ABINIT's or Quantum ESPRESSO 7.5's, with our own pseudopotentials. r²SCAN's are VASP's, from displaced supercells. Our scripts join the sums and work out α, the expansion, supercells' force constants and, outside ABINIT, the longest waves."}, "structure": {"cell": {"a": 7.959, "c": 4.513}, "sites": [["La", "2c", "1/3", "2/3", 0.25], ["Br", "6h", 0.384, 0.0859, 0.25]], "relaxed_in": "r²SCAN+rVV10", "starting_structure": "a measured one from the Crystallography Open Database"}, "values": {"zero-point_shift_of_the_gap_with_r²SCAN's_phonons_in_meV": null, "shift_of_the_gap_at_300_K_from_the_static_crystal's_with_r²SCAN's_phonons_in_meV": null, "change_of_the_gap_with_temperature_near_300_K_with_r²SCAN's_phonons_in_meV/K": null, "change_of_the_gap_with_temperature_near_300_K_at_a_fixed_lattice_with_r²SCAN's_phonons_in_meV/K": null, "zero-point_shift_of_the_gap_at_a_fixed_lattice_with_r²SCAN's_phonons_in_meV": null, "shift_of_the_gap_at_300_K_at_a_fixed_lattice_with_r²SCAN's_phonons_in_meV": null, "band_gap_at_300_K_with_r²SCAN's_phonons_in_eV": null, "Fröhlich_coupling_α_of_the_more_strongly_coupled_carrier_with_r²SCAN's_phonons": null}, "notes_on_the_results": {"notes": ["The gap with temperature, by the non-adiabatic theory of Allen, Heine and Cardona in VASP, with r²SCAN's electrons and harmonic phonons in the ground state's own cell: no result. Its electrons didn't reach self-consistency in r²SCAN."]}, "run_times": {"this_calculation": ["Our DFT code, r²SCAN single point (8 atoms, 45 k-points): 4 s on 4 vCPUs (Intel Xeon).", "Our DFT code, r²SCAN DFPT permittivity and Born charges with their ground state (8 atoms, 45 k-points, 96-point k-mesh for the field's response in a reduced basis): 2.2 min on 4 vCPUs (AMD EPYC).", "The learned potential PET-MAD, relaxation, and quasi-harmonic phonons in supercells (8-atom unit cell): 61 s on 4 vCPUs (AMD EPYC).", "Our DFT code, r²SCAN+rVV10 single point, 7 runs (8 atoms, 200 k-points): 15 to 19 s each on 4 vCPUs (Intel Xeon), summing to 1.9 min.", "Our DFT code, r²SCAN+rVV10 single point with band energies, 7 runs (8 atoms, 45 k-points): from 16 s to 20 s (both of those: bands at 37 k-points) on 4 vCPUs (Intel Xeon), summing to 2.1 min.", "The learned potential PET-OMat, relaxation, and quasi-harmonic phonons in supercells (8-atom unit cell): 45 s on 4 vCPUs (AMD EPYC)."]}}